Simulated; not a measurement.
{"formula": "Hf2TiCo2Pd2As4", "space_group": "Pm", "property": "magnetic ground state among collinear orders", "method": {"name": "r²SCAN", "program": "dft", "known_error": "On metals of V to Ni other than oxides and halides in our tests, it told rightly whether a magnet has a net moment or is an antiferromagnet in 82 of 96, made strong magnets' net moments 14% too large on average, and gave moments to 13 of 22 that have no magnetic order. Its competing phases and elements may have used any of our builds. Put on one zero, their energies agreed within 0.13 meV per atom in nine of ten, but about one magnetic run in fifty ended in another state."}, "notes": ["The moments are spins alone, and a site's is that within a sphere whose radius is about 0.4 of its atom's shortest bond.", "A label such as Co1 counts that element's sites, in the structure's order.", "The values with spin–orbit coupling rest on a further run, with no atom moved and the spins started along c. All the others leave it out.", "Moments that are too large can reverse the polarisation's sign, as they do in iron.", "r²SCAN puts the magnetic metals Cr, Fe and Co too low in energy beside many of their compounds, so one that has been made can seem unstable, most of all where that element is among its competing phases.", "In our tests r²SCAN made most magnetic metals' net moments too large, a few by over half. A weak moment can be several times too large, and even a large one may not be real."], "caution": "Some of these results are doubtful; see the notes after them.", "values": {"magnetic_order": "ferromagnetic", "kind_of_order_is_decided_in_this_method": true, "net_moment_μB_per_formula_unit": 1.4, "magnetisation_T": 0.091, "site_moments_μB": {"Ti": -0.06, "Co1": 0.71, "Co2": 0.85}, "spin_polarisation_at_fermi_level_percent": -65, "with_spin_orbit": {"sizes_of_spin_moments_μB": {"Co": {"from": 0.71, "to": 0.84}}, "net_spin_moment_μB_per_formula_unit": 1.4}, "without_it_on_the_same_k_points": {"sizes_of_spin_moments_μB": {"Co": {"from": 0.72, "to": 0.85}}, "net_spin_moment_μB_per_formula_unit": 1.41}, "list_of_orders": [{"order": "parallel spins", "energy_meV_per_magnetic_atom": 0}, {"order": "spins opposed in none of the Co1–Co2 pairs at 2.66 Å, none at 5.17 Å and all at 6.93 Å", "energy_meV_per_magnetic_atom": 7.1}, {"order": "spins opposed in 1/4 of the Co1–Co2 pairs at 2.66 Å, 1/4 at 5.17 Å and 1/4 at 6.93 Å", "energy_meV_per_magnetic_atom": 7.6}, {"order": "spins opposed in none of the Co1–Co2 pairs at 2.66 Å, all at 5.17 Å and all at 6.93 Å", "energy_meV_per_magnetic_atom": 7.6}, {"order": "spins opposed in all of the Co1–Co2 pairs at 2.66 Å, all at 5.17 Å and all at 6.93 Å (0.3 μB on Co)", "energy_meV_per_magnetic_atom": 40}]}, "structure": {"cell": {"a": 6.378, "b": 3.844, "c": 7.312, "beta": 91.76}, "sites": [["Hf", "1a", 0, 0, 0], ["Hf", "1b", 0.065, 0.5, 0.6101], ["Ti", "1a", 0.5109, 0, 0.1316], ["Co", "1a", 0.9058, 0, 0.3597], ["Co", "1b", 0.1601, 0.5, 0.2494], ["Pd", "1a", 0.3852, 0, 0.7387], ["Pd", "1b", 0.6932, 0.5, 0.8731], ["As", "1a", 0.2799, 0, 0.4083], ["As", "1a", 0.7741, 0, 0.6572], ["As", "1b", 0.2936, 0.5, 0.9535], ["As", "1b", 0.7803, 0.5, 0.2231]], "relaxed_in": "r²SCAN", "starting_structure": "a calculated one from the Open Quantum Materials Database"}, "ground_state": {"method": "r²SCAN", "program": "dft", "energy_above_hull_meV_per_atom": 64}, "notes_on_the_results": {"notes": ["By their coarse meshes of k-points, the list's energies can be several meV off.", "The polarisation is averaged over about 0.1 eV, and is negative since it favours the minority spin.", "This is the lowest state found from 14 collinear starts. The list's distances and energies, per Co, are from rougher runs with fewer k-points, on the structure relaxed from parallel spins. With the two compared states relaxed and with the full k-points, the best other state lies 5.5 meV per Co higher. The list leaves out further states, from +8.4 up."]}}